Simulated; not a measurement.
{"step": "Rh(acac)(CO)2* + O* → Rh(CO)2* + CH3C(O)2CHC(CH3)O*", "covered_by": "O*, 14 in the cell, or 7.9 a nm²", "abbreviations": {"acac": "acetylacetonate, C5H7O2"}, "face": "Rh(211)", "about": "Part of a network of reactions for the thermal atomic layer deposition of Rh on itself. The slab was cut from the crystal at rev-vdW-DF2's lattice (a = 3.811 Å), and is 8.4 Å thick, with its lowest 50% of atoms held. It has (111) terraces three atoms wide, between (100) steps. In rev-vdW-DF2's tests of this slab with Cl, CO and an adatom, a finer k-mesh than the energies' moved an energy of adsorption by up to 0.02 eV (1.3%), a wider cell (where the site was the same) by 0.006 eV (0.4%), and more held layers by 0.03 eV (1.7%), where the percentages are of those energies' mean size. The clean slab has no moment in rev-vdW-DF2, but r²SCAN+rVV10 has a magnetic state that is 2 meV an atom lower, which isn't used.", "method": "Plane-wave PAW DFT in our DFT code. rev-vdW-DF2 made the structures and vibrations, from starts that learned potentials proposed, and r²SCAN+rVV10, optB88-vdW and RPBE are single points on those structures. optB88-vdW is close kin to rev-vdW-DF2, so their agreement shows little. RPBE has no dispersion, so it binds large fragments too weakly, to the slab and to each other. A star marks what is adsorbed. Energies are electronic, with no zero-point energy unless they say so. PET-MAD ran with D3 dispersion. The slab is Rh120, with its lowest 60 atoms held, in a cell of 1.78 nm² by 27.5 Å, with a dipole correction. Its k-mesh is 2×2 shifted for structures and 2×2 shifted for energies, which are extrapolated from a Gaussian smearing of 0.2 eV. Each energy had a search for lower electronic states. rev-vdW-DF2's also tested for a magnet, and the other methods have spin only where it found one. In a bond or a structure the slab's atoms are marked (s) and the layer's (l), and z is from the slab's highest atom under the layer alone. Atoms count as bonded within 1.22 times the sum of their covalent radii plus 0.1 Å, and hollows of different stacking aren't told apart. Wavenumbers are with the slab held still, so by the reduced mass the stretch of a bond to one of its atoms is too low, by up to about half where that atom is much the lighter. The layer is held still too, so the stretch of a heavy atom's bond to one of its light atoms can be several times too low. The layer's copies are spectators, and whatever the equation names is added to them. Every structure has that same count, which stay whole on the slab but are arranged anew, and its energy is taken against the layer alone, as its own search arranged it, which needn't be the lowest way. What is added can squeeze the spectators into the rest of a small cell, which can cost more than on a wide face at this coverage. Only a metal atom that is added, bare or in a complex, may bond to spectators, and not if one of its ligands is their like. Any other bond to one counts as another species, and so as another step. Whether such a layer would form, or last at a process's temperature, isn't tested here. Each reactant and product is at its lowest found, in a cell of its own with the whole layer. But Rh(acac)(CO)2* was sought by landing the free molecule, so a lower form may lie behind a barrier. A path may pass through such a form, and the values still count from the given one.", "the_layer_alone_in_rev-vdW-DF2": {"copies_by_their_bonds": {"O to 3 Rh": 13, "O to 2 Rh": 1}}, "search": "The learned potential PET-MAD began 32 scans, tried tops in 96 further arrangements of the spectators, and refined the lowest. DFT tried 3 of its lowest paths, and a lower one may exist. Moves between sites, of the spectators too, are taken to be faster than the step.", "known_errors": ["Against 15 barriers of small molecules on Ru, Rh, Ir and NiAl, derived from measurements (three are those of functionals that match molecular beams, one of them RPBE), the mean absolute error was 0.41 eV (46% of the mean size) in rev-vdW-DF2, 0.50 (55%) in r²SCAN+rVV10, 0.35 (39%) in optB88-vdW and 0.16 (18%) in RPBE. On average rev-vdW-DF2 put the 7 from the gas 0.56 eV (77%) too low, the 5 splittings on the surface 0.29 eV (31%) too low and the 3 recombinations 0.28 eV (22%) too high. In rev-vdW-DF2, 29 differences between them of over 0.2 eV (0.87 on average) were 58% off, and 86% had the right sign. So rev-vdW-DF2 missed our pass mark (0.2 eV and 25%, with differences under 50% off and 85% right in sign). RPBE met it. Trends between faces are barely tested. No measured case had a halogen, a precursor or a large ligand, or was on Mo or a silicide.", "In all 26 whole reactions that were checked against tabulated enthalpies (of metal halides, carbonyls and RuO₄), all four methods put the way from the gaseous precursor to the film too far uphill, by a mean 1.6 to 1.9 eV a molecule (47% to 57% of the mean size). Their spread doesn't show this error, and how it's shared among the steps is unknown.", "That check is of clean faces. Among spectators only two values were checked, water's binding among O on Ru and CO's barrier to burning among O on Rh (with 0.44 of a layer, against the measured 0.5), and the mean absolute error was 0.18 eV (20% of the mean size) in rev-vdW-DF2, 0.33 (37%) in r²SCAN+rVV10, 0.18 (21%) in optB88-vdW and 0.27 (30%) in RPBE. These are too few for a pass.", "A lower arrangement may exist. A fragment that is no step's reactant has seldom had such a start.", "Of 161 random states and tops on covered faces, a search twice as long from another seed found one lower by over 0.1 eV for 29 (18%), by 1.12 eV at most, and only a higher one for 25. It found one for 1 of the 2 that had none.", "In 14 random cases with no spin in the narrower cells, VASP's r²SCAN+rVV10 gave the saddles' heights over their two ends within 0.008 eV of this program's on average (1.0% of their mean size), and 0.04 eV at worst."], "outcome": "The top is a saddle that was converged on DFT's forces, with a negative curvature along its mode. DFT relaxations from its two sides gave the structures before and after it. Those could stop at 0.05 eV/Å, so either may be a shelf and no true minimum. It's the highest point of a path of several stages, not all of which DFT followed.", "top_above_the_reactants_eV": {"covered": {"rev-vdW-DF2": 1.15, "r²SCAN+rVV10": 1.04, "optB88-vdW": 1.51, "RPBE": 2.13, "range": "1.09 eV, 75% of their mean size (0.47 eV without RPBE)"}, "clean": {"rev-vdW-DF2": 1.96, "r²SCAN+rVV10": 1.96, "optB88-vdW": 1.96, "RPBE": 2.12}}, "rates": {"about": "By transition-state theory, at kT/h over the highest in free energy of the top and the two sides, with no tunnelling, diffusion or count of equivalent paths. Where two fragments meet, a constant is per site, and is to be multiplied by both coverages. The adsorbate's atoms vibrate harmonically on a rigid slab, with imaginary modes and those under 50 cm⁻¹ raised to that, which understates the entropy of what is loosely bound. They leave out the layer's own vibrations and the entropy of its arrangements. The products apart have no energy here, so no rise to them is counted.", "°C": [200, 300, 400], "forward": {"rev-vdW-DF2_zero_point_change_to_the_top_eV": -0.08, "rev-vdW-DF2_prefactor_over_the_top_at_300_°C_per_s": "2.1e+11", "log10_rate_constant_per_s": {"rev-vdW-DF2": [-0.1, 1.9, 3.3], "r²SCAN+rVV10": [1.1, 2.9, 4.2], "optB88-vdW": [-3.9, -1.2, 0.7], "RPBE": [-10.6, -6.7, -4.0], "range": [11.7, 9.6, 8.2], "range_without_RPBE": [5.0, 4.1, 3.5]}}}, "in_rev-vdW-DF2": {"apart": {"Rh(acac)(CO)2*": "Rh to 1 Rh; C to 1 Rh", "O*": "O to 3 Rh"}, "along_the_path": {"before": {"eV_against_the_top_on_the_structures_mesh": -0.72, "parting_Rh1–O15_Å": 2.14, "forming_C6–O20_Å": 1.56, "bonded": "Rh to 5 Rh; O to 1 Rh; C to 1 Rh (×3); O to 2 Rh"}, "top": {"eV_against_the_top_on_the_structures_mesh": 0.0, "parting_Rh1–O15_Å": 2.59, "forming_C6–O20_Å": 1.54, "bonded": "Rh to 4 Rh; O to 1 Rh (×2); C to 1 Rh (×3); O to 2 Rh"}, "after": {"eV_against_the_top_on_the_structures_mesh": -0.39, "parting_Rh1–O15_Å": 3.68, "forming_C6–O20_Å": 1.54, "bonded": "Rh to 5 Rh; O to 1 Rh (×2); C to 1 Rh (×3); O to 2 Rh"}}, "at_the_top": {"bonds_to_the_slab_Å": {"Rh1–Rh(s)": [2.53, 2.64, 2.67, 3.13], "O7–Rh(s)": [2.02], "C8–Rh(s)": [2.12], "O15–Rh(s)": [2.16], "C16–Rh(s)": [1.98], "C18–Rh(s)": [2.0], "O20–Rh(s)": [2.02, 2.06]}, "own_bonds_Å": {"C2–C6": 1.51, "C6–O7": 1.34, "C6–C8": 1.55, "C8–C10": 1.44, "C10–C11": 1.49, "C10–O15": 1.27, "Rh1–C16": 1.97, "C16–O17": 1.18, "Rh1–C18": 1.99, "C18–O19": 1.17, "C6–O20": 1.54}, "bader_charge_e": -1.0, "bader_charges_e": {"Rh1": 0.32, "C2": 0.03, "C6": 0.94, "O7": -0.97, "C8": -0.12, "C10": 0.79, "C11": 0.0, "O15": -1.06, "C16": 0.81, "O17": -1.07, "C18": 0.83, "O19": -1.05, "O20": -0.79}, "work_function_eV": {"the_layer_alone": 5.82, "with_it": 5.47}, "wavenumbers_cm-1": "58i 48 66 78 100 108 126 135 139 142 168 200 205 217 224 256 275 322 332 360 366 375 402 423 434 459 464 485 523 567 575 614 659 811 913 919 956 974 992 1022 1115 1147 1204 1325 1342 1353 1393 1411 1419 1427 1455 1787 1842 2923 2956 2999 3038 3040 3047 3069", "to_the_nearest_spectators_Å": ["O20–O(l) 2.87", "C8–O(l) 2.94", "C16–O(l) 2.99"], "structure_Å": "Rh1 0.00 0.00 0.69; C2 -3.57 -4.18 3.27; H3 -3.53 -5.24 3.56; H4 -4.61 -3.90 3.04; H5 -3.20 -3.55 4.09; C6 -2.74 -3.94 2.03; O7 -2.85 -2.68 1.59; C8 -1.28 -4.47 2.09; H9 -1.15 -5.36 2.72; C10 -0.17 -3.56 2.05; C11 1.10 -3.88 2.77; H12 0.89 -4.19 3.81; H13 1.80 -3.04 2.74; H14 1.55 -4.75 2.26; O15 -0.20 -2.50 1.34; C16 1.91 -0.35 1.06; O17 2.41 -0.48 2.12; C18 -1.62 0.73 1.58; O19 -1.85 1.09 2.67; O20 -3.23 -4.94 0.96; Rh(s) -0.33 0.57 -1.75; Rh(s) 2.12 -0.34 -0.91; Rh(s) -1.80 -2.43 -0.11; Rh(s) -2.49 0.21 -0.14; Rh(s) -1.43 -5.08 0.06; Rh(s) -3.83 -4.27 -0.89; O(l) -5.22 -3.14 -0.06; O(l) 0.38 -5.82 0.09; O(l) 3.58 -2.79 0.68"}}, "notes": ["Rh(acac)(CO)2* is bound differently on the clean face (Rh to 5 Rh; C to 1 Rh (×4); O to 1 Rh), so the two faces' values are of unlike states.", "Some of the clean face's values are from a cell of another width."], "doubts": ["Some of these results are doubtful; see the notes after them."], "notes_on_the_results": {"doubts": ["Rh(acac)(CO)2*, with the layer, moves an atom of the slab by about 0.8 Å, so it doesn't simply lie on the face as that was cut.", "In rev-vdW-DF2 1 of 4 starts of Rh(acac)(CO)2* on the clean face didn't stay as they were. The lowest of those became Rh(CO)2* + acac*, 0.12 eV above the given state, which may be short-lived.", "The new bond has already formed in the minimum before this top. DFT didn't follow the way there, so the barrier may be too low."]}, "run_times": ["a search for a fragment's layers with the learned potential PET-MAD (160 atoms): 5,590 s on 16 vCPUs (Intel Xeon).", "anneals by molecular dynamics, and relaxations with a learned potential, and not DFT (134 atoms): 45 s on one shared H100.", "relaxations with a learned potential, and not DFT (134 atoms): 1 s on one shared H100.", "rev-vdW-DF2 relaxation of a slab in our DFT code, 5 runs (134 atoms): 206 to 1,100 s each on 16 vCPUs (AMD EPYC, Intel Xeon).", "rev-vdW-DF2 single point on a slab in our DFT code, with a search for lower electronic states, 4 runs (134 to 154 atoms): 84 to 612 s each on 16 vCPUs (AMD EPYC).", "a search for a fragment's poses with the learned potential PET-MAD (139 atoms): 3,002 s on 16 vCPUs (Intel Xeon).", "a search for a step's saddles with the learned potential PET-MAD, 2 runs (140 to 154 atoms): 7,687 to 9,192 s each on 16 vCPUs (Intel Xeon).", "a search for a fragment's poses among spectators with the learned potential PET-MAD (153 atoms): 3,006 s on 16 vCPUs (Intel Xeon).", "rev-vdW-DF2 search for a saddle and its ends in our DFT code, with the learned potential PET-MAD choosing the steps (154 atoms): 2,808 s on 16 vCPUs (AMD EPYC).", "r²SCAN+rVV10 single point on a slab in our DFT code, with a search for lower electronic states, 2 runs (134 to 154 atoms): 589 to 945 s each on 16 vCPUs (Intel Xeon).", "optB88-vdW single point on a slab in our DFT code, with a search for lower electronic states, 2 runs (134 to 154 atoms): 98 to 149 s each on 16 vCPUs (AMD EPYC).", "RPBE single point on a slab in our DFT code, with a search for lower electronic states, 2 runs (134 to 154 atoms): 69 to 102 s each on 16 vCPUs (AMD EPYC).", "rev-vdW-DF2 force constants of an adsorbate by finite differences in our DFT code, 4 runs (154 atoms): 1,726 to 5,148 s each on 16 vCPUs (AMD EPYC, Intel Xeon)."]}